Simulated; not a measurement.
{"formula": "CeNiAl", "space_group": "P-62m", "property": "optical response and colour of a metal", "method": {"name": "r²SCAN", "program": "dft", "known_error": "In our tests on 21 metals, its reflectance near 633 nm missed the measured one by 4 percentage points in the median, but by 19 to 28 in copper, TiN and AuAl₂, and in an earlier test by 38 in VN."}, "notes": ["The spectrum is that of independent particles, without local fields or spin–orbit coupling. The free electrons' damping isn't calculated, but taken as 0.1 eV. The transitions between bands are smeared by 0.1 eV, and their lifetimes, which would smooth peaks and dips, are left out.", "A reflectance is a flat surface's at normal incidence, and the colour is that of its mirror reflection in daylight. They and ε are means over polarisations. The film is free-standing and has that mean ε, and the sunlight is AM1.5G. The sphere is far smaller than the wavelength, and a value for a range is a mean over photon energy. The dip is the lowest clear local minimum from 390 to 750 nm, and its place is only rough.", "Correlation, which makes the electrons of a narrow f band heavier, is left out, so the real plasma energies are probably lower. r²SCAN misplaces the f levels of Ce, so the transitions from or to them are unreliable.", "The lowest plasmon is taken as the first energy at which ε₁ rises through zero with an ε₂ under 2, or under 5 if that zero is sharp. The strongest peak of energy loss can lie far higher. Over 8 eV ε₁ often grazes zero, so the plasmon can be many eV wide, and another zero could have counted. Its energy hasn't been tested against measurement.", "The remaining notes are on the crystal's structure and ground state.", "r²SCAN leaves the 4f electron of trivalent Ce at the Fermi level, which can make an insulator a metal. A partly filled 4f shell has several states in r²SCAN, and a calculation can end in one that is up to 0.1 eV per atom above the lowest."], "caution": "The crystal's structure or ground state is in some doubt; see the notes after the results.", "structure": {"cell": {"a": 6.88, "c": 4.01}, "sites": [["Ce", "3f", 0.4251, 0, 0], ["Ni", "1a", 0, 0, 0], ["Ni", "2d", "1/3", "2/3", 0.5], ["Al", "3g", 0.77, 0, 0.5]], "relaxed_in": "r²SCAN", "starting_structure": "a calculated one from the Materials Project"}, "values": {"unscreened_plasma_energy_of_free_electrons_eV": 2.05, "least_unscreened_plasma_energy_over_polarisations_eV": 1.5, "polarisation_of_plasmon_and_onset": "along c", "lowest_plasmon_eV": 14.35, "interband_onset_eV": null, "reflectance_percent": {"450 nm": 57, "550 nm": 51, "633 nm": 53, "650 nm": 54}, "permittivity_at_633_nm": {"ε1": 1.7, "ε2": 21}, "dip_in_reflectance": {"wavelength_nm": 580, "reflectance_percent": 50}, "interband_ε2": {"0.5 eV": 57, "0.75 eV": 49, "1 eV": 43, "1.25 eV": 38, "1.5 eV": 33, "2 eV": 20, "3 eV": 18, "5 eV": 7.3}, "colour_CIELAB": {"L*": 77, "a*": 1, "b*": -4, "C*": 5}, "sunlight_absorbed_by_an_opaque_piece_percent": 42, "daylight_through_a_10_nm_film_percent": 21, "width_of_hyperbolic_range_eV": 0.0, "absorption_of_a_small_sphere_in_water_um2_per_um3": {"400 to 700 nm": 12, "700 to 1350 nm": 4.2}, "mean_interband_ε2_from_800_to_2500_nm": 44}, "ground_state": {"method": "r²SCAN", "program": "dft", "energy_above_hull_meV_per_atom": 0, "magnetic_order": "none"}, "notes_on_the_results": {"notes": ["The free electrons' plasma energy is 2.05 eV (1.5 across c and 2.9 along c). The plasmon is given for light polarised along c, where the crystal conducts best. That polarisation's ε₁ first rises through zero at 0.36 eV, but with an ε₂ of 63 that is too damped to count as a plasmon. The lowest zero that is sharp, or has little loss, is the plasmon at 14.35 eV.", "For light polarised along c, the ε₂ of the transitions between bands is already over 1 at 0.3 eV, the lowest energy that is looked at, so no onset is given. A clear window, in which it stays under 1 just above the plasmon, is looked for only where the plasmon lies under 5 eV.", "At 633 nm, by axis, ε is 3.5 + 22i across c and −1.8 + 18i along c.", "The absorption of a small sphere of it in water has no strong, clear peak between 0.5 and 5 eV, but rises to 72 μm² per μm³ by 5 eV. The sphere's plasmon needs ε₁ near −3.5 and a small ε₂.", "From 1.46 eV to 2.03 eV, ε₁ is negative for one polarisation and positive for another, and that is the widest of several such stretches. But to count as hyperbolic it has to be larger in size than ε₂ in both, and no such range is 0.05 eV wide. Within that stretch it comes nearest at 1.80 eV, where ε is 3.2 + 24i across c and −3.5 + 21i along c.", "The remaining notes are on the crystal's structure and ground state.", "Learned potentials relaxed some other structures of this formula and put them higher, and DFT didn't calculate them, so one may still be lower."]}, "run_times": {"this_property": ["r²SCAN single point with independent-particle optics (9 atoms, 539 k-points, 100 empty bands): 65 min on 4 vCPUs (AMD EPYC)."]}}